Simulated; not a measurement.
{"formula": "CaCoTeO6", "space_group": "Cc", "property": "effective masses", "method": {"name": "r²SCAN+U without spin–orbit coupling or phonons, as the bare bands' conductivity masses, averaged over each edge's carriers at 300 K", "program": "The DFT code and BoltzTraP2 26.3.1"}, "notes": ["A carrier's mass is the harmonic mean over directions.", "The distance to the next band is the least at one k-point, among the states within 0.1 eV of the edge.", "A density-of-states mass is that of one band with both spins which would hold as many carriers.", "The moments are held in their order, which a real crystal may have lost at 300 K. Another order, even of nearly the same energy, can halve or double a heavy mass.", "Values are capped at 50 mₑ. A heavier mass is only rough, and the interpolation's noise can make it far too light.", "These masses can depend strongly on the U, and with the same U two codes differed by a quarter in one of our tests. Real carriers in such a crystal may hop as small polarons, which are left out.", "Coordinates of k are in the reciprocal axes of the conventional cell.", "The remaining notes are on the crystal's structure and ground state.", "The crystal's structure is within 0.1 Å of space group P-31c.", "In our tests on oxides, the gap in r²SCAN with a U missed measured ones by 0.5 eV on average, and was about as often too wide as too narrow.", "r²SCAN+U can choose the wrong magnetic order, or give one to a crystal that really has none.", "With a U, an order of the d orbitals can distort a crystal far more than it really does."], "caution": "Some of these results are doubtful; see the notes after them.", "values": {"electron_mass_mₑ": 30, "electron_masses_by_direction_mₑ": {"at 12° from the normal to the bc plane": 20, "along b": 28, "at 12° from c": "over 50"}, "electron_density_of_states_mass_mₑ": 11, "effective_density_of_conduction_states_at_300_K_per_cm3": 9.7e+20, "conduction_bottom_at": "Γ", "distance_to_the_next_conduction_band_of_its_spin_eV": 0.0, "distance_to_the_conduction_bottom_of_the_other_spin_eV": 0.34, "hole_mass_mₑ": 5.9, "hole_masses_by_direction_mₑ": {"at 2° from [10−1]": 4.7, "at 28° from the normal to the bc plane": 5.7, "along b": 8.2}, "hole_density_of_states_mass_mₑ": 5.6, "effective_density_of_valence_states_at_300_K_per_cm3": 3.3e+20, "valence_top_at": "zone-boundary point k = (0.5, 0.5, −0.5)", "distance_to_the_next_valence_band_of_its_spin_eV": 0.03, "distance_to_the_valence_top_of_the_other_spin_eV": 0.14}, "structure": {"cell": {"a": 4.982, "b": 8.687, "c": 10.159, "beta": 90.33}, "sites": [["Ca", "4a", 0, 0.0019, 0], ["Co", "4a", 0.0031, 0.3351, 0.75], ["Te", "4a", 0.4964, 0.1656, 0.75], ["O", "4a", 0.1223, 0.4924, 0.6456], ["O", "4a", 0.1791, 0.1863, 0.6444], ["O", "4a", 0.187, 0.1859, 0.1463], ["O", "4a", 0.3012, 0.3158, 0.8546], ["O", "4a", 0.3172, 0.3121, 0.3536], ["O", "4a", 0.3703, 0.0018, 0.3558]], "relaxed_in": "r²SCAN+U (U = 2.3 eV on Co)", "starting_structure": "a calculated one from the Alexandria database"}, "ground_state": {"method": "r²SCAN+U", "program": "dft", "energy_above_hull_meV_per_atom": 7, "magnetic_order": "ferromagnetic", "kind_of_order_is_decided_in_this_method": false}, "notes_on_the_results": {"notes": ["Electrons, whose edge lies at Γ: 20.2 mₑ at 12° from the normal to the bc plane, 28.0 along b and 64 at 12° from c, with a harmonic mean of 29.8. Their density-of-states mass, that of one band with both spins which would hold as many carriers as all their valleys do, is 11.4 mₑ. At the edge's own wavevector, the next band of its spin lies 0.03 eV higher. Among the states within 0.1 eV of the edge, that vertical distance falls to zero. The other spin's edge lies about 0.34 eV higher.", "HSE06 puts the conduction bottom at zone-boundary point k = (0.5, 0.5, −0.5), so the electrons' masses may differ from these.", "The gap of these bands, 1.70 eV, is well under HSE06's, 2.93, but HSE06 can overstate the gaps of such compounds, so either may be the nearer.", "The remaining notes are on the crystal's structure and ground state.", "The crystal's relaxation began in space group P-31c with 18 atoms in the primitive cell, and didn't keep that symmetry.", "The magnetic order is undecided, since the lowest states are too close to rank with confidence.", "The gap depends on the order: in r²SCAN+U and on the same k-points, another state, with opposed spins and no net moment, has a gap that is 0.07 eV wider."], "on_the_method": {"known_error": "We have no test on magnets or on bands as narrow as its electrons' and holes', whose masses depend strongly on the functional and the U, and whose real carriers often hop as small polarons."}}, "run_times": {"this_property": ["r²SCAN+U single point with band energies, 4 runs (18 atoms, 180 k-points, spin-polarised): from 48 s (bands at 75 k-points) to 2.2 min (bands at 320 k-points) on 16 vCPUs (AMD EPYC), summing to 5.4 min.", "BoltzTraP2, band interpolation and Boltzmann transport (18 atoms, 12 bands, 318 irreducible k-points): 9 s on 4 vCPUs (AMD EPYC).", "Together these used 88 vCPU-minutes."]}}